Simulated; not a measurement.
{"formula": "BaCuCr2O8", "space_group": "P-1", "property": "relaxed structure and formation energy", "method": {"name": "r²SCAN+U (U = 3 eV on Cu and 1 eV on Cr)", "program": "dft", "known_error": "On oxides, oxysalts and halides of mono- and divalent Cu in our tests, each left out of the fit of its elements' energies, it missed measured formation enthalpies by 0.02 eV per atom on average. Its competing phases and elements may have used one too. Put on one zero, their energies agreed within 0.13 meV per atom in nine of ten, but about one magnetic run in fifty ended in another state."}, "notes": ["A learned potential took the relaxation's first steps, and DFT finished it. No distortion of lower symmetry was looked for, except any that an order of spins or orbitals brings, so the crystal may be unstable against one.", "The hull is built from a list of measured and predicted phases of these elements, in the same method. Most of those were relaxed by a learned potential and then loosely by DFT, which in a few left the potential's cell as it was.", "The energies of the metals with a U, and of O₂, F₂ and Cl₂, each have a shift that is fitted to measured formation enthalpies.", "A label such as O1 counts that element's sites, in the structure's order.", "The formation energy is relative to bcc Ba, Cu's fitted energy, Cr's fitted energy and O₂'s fitted energy.", "Our list of phases has no other structure of this formula, so none was compared.", "In our tests on ten oxides and oxychlorides of divalent Cu, the gap in r²SCAN with a U missed measured ones by 0.4 eV on average, and was from 1.0 too narrow to 0.4 too wide.", "r²SCAN+U can choose the wrong magnetic order, or give one to a crystal that really has none.", "With a U, an order of the d orbitals can distort a crystal far more than it really does."], "caution": "Some of these results are doubtful; see the notes after them.", "structure": {"cell": {"a": 4.96, "b": 4.991, "c": 7.788, "alpha": 88.65, "beta": 71.93, "gamma": 62.09}, "sites": [["Ba", "1a", 0, 0, 0], ["Cu", "1g", 0, 0.5, 0.5], ["Cr", "2i", 0.4969, 0.2611, 0.7303], ["O", "2i", 0.1468, 0.7479, 0.3373], ["O", "2i", 0.2225, 0.5376, 0.6596], ["O", "2i", 0.3578, 0.3293, 0.9544], ["O", "2i", 0.4665, 0.0686, 0.3226]], "relaxed_in": "r²SCAN+U (U = 3 eV on Cu and 1 eV on Cr)", "before_relaxation": {"source": "a calculated one from the Alexandria database", "space_group": "R-3", "cell": {"a": 5.073, "c": 22.42}, "sites": [["Ba", "3a", 0, 0, 0], ["Cu", "3b", 0, 0, 0.5], ["Cr", "6c", 0, 0, 0.2419], ["O", "6c", 0, 0, 0.3165], ["O", "18f", 0.0091, 0.3612, 0.8871]]}}, "values": {"formation_energy_eV_per_atom": -1.901, "energy_above_hull_meV_per_atom": 35, "band_gap_eV": 1.87, "gap_is_direct": false, "least_direct_gap_eV": 1.9, "density_g_per_cm3": 4.49, "volume_Å3_per_atom": 13.35, "magnetic_order": "ferromagnetic", "kind_of_order_is_decided_in_this_method": false, "net_moment_μB_per_formula_unit": 1.0, "dimensions_of_bonding": 3, "is_polar": false, "nearest_neighbours_Å": {"Cr–O": 1.62, "Cu–O": 1.96, "Ba–O": 2.88}, "neighbours": {"Ba": "12 O at 2.88 to 3.11 Å [BaO₁₂ cuboctahedron]", "Cu": "6 O (2 at 1.96, 2 at 1.97 and 2 at 2.32 Å) [CuO₆ octahedron, uneven bonds]", "Cr": "4 O at 1.62 to 1.66 Å [CrO₄ tetrahedron, angles 106 to 114°]", "O1 and O2": "1 Cr at 1.65 to 1.66 Å, 1 Cu at 1.96 to 1.97 Å (Cr–O–Cu 128 to 130°) and 1 Ba at 3.03 to 3.11 Å", "O3": "1 Cr at 1.64 Å and 3 Ba (1 at 2.88, 1 at 2.93 and 1 at 2.96 Å)", "O4": "1 Cr at 1.62 Å, 1 Cu at 2.32 Å (Cr–O–Cu 127°) and 1 Ba at 2.92 Å"}, "shortest_distances_of_other_pairs_Å": {"Cu–Cr": 3.26, "Ba–Cr": 3.44}, "lowest_mixture_of_other_formulas": [{"formula": "BaCrO4", "space_group": "Pnma", "share_of_atoms": 0.5, "formation_energy_eV_per_atom": -2.51, "structure_is_from": "the Materials Project"}, {"formula": "CuCrO4", "space_group": "C2/c", "share_of_atoms": 0.5, "formation_energy_eV_per_atom": -1.362, "structure_is_from": "our own calculations"}], "energy_above_that_mixture_meV_per_atom": 35}, "notes_on_the_results": {"notes": ["The lowest orders that were compared lie within 1 meV per magnetic atom of each other, so in this method the crystal would order only below about 10 K, if at all, unless other pairs of spins couple more strongly.", "The crystal's relaxation began in space group R-3 with 12 atoms in the primitive cell, and didn't keep that symmetry.", "Through its 12 O, Ba shares edges with 6 Ba and 6 Cr, and corners with 6 Cu. Through its 6 O, Cu shares corners with 6 Ba and 6 Cr. Through its 4 O, Cr shares edges with 3 Ba, and corners with 3 Cu.", "The magnetic order is undecided, since the lowest states are too close to rank with confidence.", "Occupations of the d shells' natural orbitals, out of 1 for each spin, with U = 1 eV on Cr and 3 eV on Cu: Cu, majority 0.99 × 3, 0.98 × 2 and minority 0.99 × 3, 0.98, 0.30; Cr, 0.45 × 2, 0.44, 0.43, 0.42 in both spins.", "The electrons with a U may settle in several states, and this is the lowest that a search found in this cell. The orbitals with a U have less symmetry than the starting structure, and the atoms were free to follow.", "The band gap is indirect, from the zone-boundary point k = (0, 0.5, 0) to a point near k = (0.06, −0.2, 0.07). Both edges of the gap belong to the minority spin. The least direct gap within one spin lies at the zone-boundary point k = (0, 0.5, 0). Here k is in the reciprocal axes of the conventional cell."]}, "run_times": {"relaxation_and_ground_state": ["The learned potential PET-OMat, first guess at the structure, which DFT may not use (12 atoms): 10 s on 4 vCPUs (AMD EPYC).", "r²SCAN+U single point (12 atoms, 64 k-points, spin-polarised): 37 s on 4 vCPUs (Intel Xeon).", "r²SCAN+U search for the lowest filling of the orbitals, 3 runs (12 atoms, spin-polarised, light settings): from 16 s (18 k-points) to 2.8 min (25 k-points) on 4 vCPUs, summing to 3.6 min.", "r²SCAN+U single point, 15 runs (12 atoms): from 13 s (75 k-points, light settings) to 35 s (64 k-points, spin-polarised) on 4 vCPUs, summing to 6.5 min.", "r²SCAN+U single point, 12 runs (spin-polarised): from 10 s (12 atoms, 96 k-points, light settings) to 79 s (48 atoms, 64 k-points) on 16 vCPUs (AMD EPYC), summing to 4.7 min.", "r²SCAN+U relaxation, 2 runs (12 atoms, spin-polarised): 31 s (64 k-points, 14 steps) and 34 s (75 k-points, 12 steps) on 16 vCPUs (AMD EPYC).", "r²SCAN+U single point with band energies, 3 runs (12 atoms, 256 k-points, spin-polarised): from 20 s (bands at 30 k-points) to 45 s (bands at 230 k-points) on 16 vCPUs (AMD EPYC), summing to 94 s.", "Together these used 2.7 vCPU-hours."]}}